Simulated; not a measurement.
{"material": "amorphous Hf₀.₉Ca₀.₁O₁.₁₆N₀.₅ on 4H-SiC", "family": "amorphous insulators on GaN and silicon carbide", "design": {"channel": "4H-SiC", "host": "Hf", "guest": "Ca", "share": 0.1, "nitrogen": 0.3}, "what": "one cell of amorphous Hf₀.₉Ca₀.₁O₁.₁₆N₀.₅", "formula": "Ca4Hf36N20O46", "method": "Quenched from the melt with the learned potential PET-MAD, which also gave the vibrations, and relaxed with its cell in r²SCAN (our DFT code). The gap with vibrations is from one snapshot, so its difference from the gap at rest is noisy. A gap is at Γ. It passes over one filled level for every 20 anions, and up to as many empty ones that are spread over fewer than ten atoms. The optical permittivity is from r²SCAN in VASP.", "check_against_measurements": {"summary": "Barriers for holes were compared with 18 photoemission values from three groups, mostly of simple oxides on GaN. A change of insulator within one group's values was 0.63 eV off, against 1.03 eV for predicting no change, but among the metal oxides alone it was hardly better than predicting no change. Barriers for electrons failed the same check (1.6 eV off, no better than no change), and oxynitrides, the interface's own dipole and the other properties are unchecked.", "properties": {"barrier for holes": {"bar": "missed, with an error in a change of 0.63 eV, where 0.5 was allowed and predicting no change gives 1.03", "least_change_taken_as_resolved": "0.65 eV"}}, "failed": {"barrier for electrons": "an error in a change of 1.63 eV, against a bar of 0.50 and 1.60 for predicting no change"}}, "known_limit": "Against 12 measured cases on GaN and SiC, ten of this method's conduction edges were within about 0.8 eV, as often high as low. MgO's was about 3 eV too low, and that of an oxide of Al and Ti 1.5 eV too high. So a change in the barrier for electrons between insulators was no better than predicting none.", "caveats": ["By our own rule, a cell is partly crystallised if its cations' strongest Bragg peak is over half a perfect crystal's. Glassy ones have 0.15 to 0.4 of it, and some lie between.", "The hybrid's gaps of these glasses can miss those of real films by about 2 eV either way. Silica's is 9.9 eV against a measured 8.9 (Afanas'ev and Stesmans, 2000), and MgO's barriers on GaN are 2.3 eV for holes and 0.1 for electrons, against a measured 1.2 and 2.8 (Supardan and colleagues, 2019)."], "quench_ps": 13.8, "partly_crystallised": false, "density_g_cm3": 8.779, "optical_permittivity_zz": 4.706, "gap_ev": {"r2scan": 3.284, "hse06": 4.066, "dielectric_dependent_pbe0": 4.511, "dielectric_dependent_pbe0_with_vibrations": 4.352}, "cations": {"Ca": {"anions_around": 6.0, "median_bond_angstrom": 2.381}, "Hf": {"anions_around": 6.0, "median_bond_angstrom": 2.128}}, "largest_force_left_ev_angstrom": 0.05, "structure_from_learned_potential": {"lattice_angstrom": [[11.303, 0.0, 0.0], [0.0, 11.303, 0.0], [0.0, 0.0, 11.303]], "sites_fractional": [["Hf", 0.5782, 0.3085, 0.8446], ["Hf", 0.8924, 0.4624, 0.4321], ["Ca", 0.035, 0.4941, 0.0035], ["Hf", 0.3275, 0.1996, 0.9002], ["N", 0.4107, 0.4655, 0.5935], ["Hf", 0.3372, 0.4726, 0.0228], ["Hf", 0.1679, 0.9407, 0.0358], ["Hf", 0.119, 0.6041, 0.2771], ["N", 0.9999, 0.298, 0.0703], ["O", 0.0609, 0.8948, 0.172], ["O", 0.0253, 0.0383, 0.9658], ["Hf", 0.3699, 0.7478, 0.2032], ["N", 0.4294, 0.5995, 0.8944], ["Hf", 0.5518, 0.6654, 0.0035], ["N", 0.5225, 0.8074, 0.3274], ["O", 0.8739, 0.8515, 0.9884], ["O", 0.9055, 0.1056, 0.5771], ["O", 0.8094, 0.616, 0.4464], ["N", 0.5761, 0.5419, 0.3925], ["Hf", 0.5164, 0.0687, 0.6448], ["O", 0.3546, 0.087, 0.7431], ["Hf", 0.6641, 0.4747, 0.237], ["N", 0.6833, 0.5805, 0.0935], ["N", 0.3957, 0.0729, 0.5045], ["O", 0.3961, 0.8463, 0.8682], ["Hf", 0.9131, 0.1887, 0.9475], ["Hf", 0.7996, 0.0088, 0.463], ["Hf", 0.0192, 0.1962, 0.4645], ["O", 0.6637, 0.9739, 0.0205], ["Ca", 0.1692, 0.6896, 0.5531], ["Hf", 0.5908, 0.44, 0.5749], ["N", 0.7822, 0.8191, 0.2025], ["N", 0.952, 0.3395, 0.5651], ["N", 0.3189, 0.0413, 0.0116], ["N", 0.7628, 0.8378, 0.4806], ["O", 0.4345, 0.7108, 0.524], ["Hf", 0.1214, 0.9075, 0.3459], ["O", 0.2393, 0.8779, 0.5166], ["O", 0.0555, 0.5205, 0.4128], ["Hf", 0.7368, 0.9069, 0.8622], ["Hf", 0.4075, 0.8871, 0.4538], ["O", 0.288, 0.429, 0.3853], ["N", 0.1836, 0.2325, 0.5681], ["O", 0.5501, 0.2432, 0.6877], ["Hf", 0.1526, 0.2859, 0.1725], ["Hf", 0.8371, 0.6812, 0.0629], ["O", 0.663, 0.7386, 0.8816], ["Hf", 0.8735, 0.7654, 0.3593], ["O", 0.5145, 0.2996, 0.4504], ["N", 0.657, 0.2877, 0.2119], ["Hf", 0.6534, 0.2161, 0.3836], ["O", 0.8428, 0.0502, 0.834], ["O", 0.7038, 0.4013, 0.7229], ["O", 0.4306, 0.5836, 0.1375], ["O", 0.5835, 0.9681, 0.7931], ["Hf", 0.3363, 0.2822, 0.4632], ["Hf", 0.0901, 0.3201, 0.7004], ["O", 0.1818, 0.4728, 0.1536], ["O", 0.8922, 0.5972, 0.9227], ["O", 0.7342, 0.2659, 0.9462], ["N", 0.8312, 0.1203, 0.1102], ["O", 0.3017, 0.2213, 0.3001], ["O", 0.5075, 0.8228, 0.0847], ["Hf", 0.3965, 0.5597, 0.4267], ["O", 0.1583, 0.4759, 0.6954], ["Hf", 0.652, 0.1621, 0.0717], ["Hf", 0.2705, 0.725, 0.8999], ["N", 0.0497, 0.7538, 0.3905], ["O", 0.9266, 0.2773, 0.7872], ["O", 0.927, 0.9568, 0.3374], ["O", 0.8603, 0.8269, 0.7534], ["O", 0.6316, 0.6158, 0.6264], ["Hf", 0.6234, 0.7136, 0.4734], ["O", 0.0941, 0.9952, 0.694], ["Hf", 0.6197, 0.9055, 0.2167], ["Ca", 0.4895, 0.7507, 0.7205], ["O", 0.3067, 0.9309, 0.2823], ["Hf", 0.3265, 0.5035, 0.7499], ["N", 0.2509, 0.776, 0.0764], ["Hf", 0.991, 0.9341, 0.8126], ["O", 0.1267, 0.8404, 0.8847], ["N", 0.8365, 0.4431, 0.2651], ["O", 0.976, 0.6372, 0.1634], ["Hf", 0.876, 0.2742, 0.212], ["O", 0.1682, 0.2464, 0.8399], ["O", 0.5388, 0.8955, 0.5763], ["Hf", 0.3386, 0.0859, 0.1953], ["O", 0.6675, 0.0384, 0.3354], ["O", 0.16, 0.1022, 0.1641], ["O", 0.1194, 0.0525, 0.4441], ["N", 0.4054, 0.3712, 0.8685], ["Hf", 0.4821, 0.9742, 0.9565], ["O", 0.6814, 0.1221, 0.5548], ["N", 0.5192, 0.1632, 0.9359], ["Ca", 0.7913, 0.6291, 0.7582], ["O", 0.3032, 0.2905, 0.0654], ["O", 0.0357, 0.2874, 0.3112], ["Hf", 0.8116, 0.258, 0.6437], ["O", 0.5144, 0.0569, 0.1618], ["O", 0.7329, 0.352, 0.4927], ["N", 0.2773, 0.675, 0.3381], ["Hf", 0.232, 0.0526, 0.6021], ["O", 0.2104, 0.5446, 0.9241], ["O", 0.8427, 0.1865, 0.3707], ["Hf", 0.8956, 0.9524, 0.1388], ["O", 0.2829, 0.6788, 0.7214]]}, "structure_after_r2scan": {"lattice_angstrom": [[11.415, 0.083, -0.158], [0.083, 11.184, 0.025], [-0.158, 0.025, 11.265]], "sites_fractional": [["Hf", 0.5784, 0.3077, 0.8461], ["Hf", 0.8851, 0.4623, 0.4381], ["Ca", 0.0407, 0.4958, 0.9958], ["Hf", 0.3303, 0.1993, 0.8988], ["N", 0.4038, 0.4598, 0.5883], ["Hf", 0.3411, 0.4722, 0.0235], ["Hf", 0.1678, 0.9466, 0.0352], ["Hf", 0.1212, 0.5927, 0.2824], ["N", 0.9965, 0.3033, 0.0712], ["O", 0.0639, 0.9014, 0.1729], ["O", 0.0246, 0.0426, 0.9584], ["Hf", 0.3715, 0.7496, 0.2007], ["N", 0.429, 0.5953, 0.8957], ["Hf", 0.5525, 0.667, 0.0006], ["N", 0.5221, 0.8068, 0.3282], ["O", 0.8745, 0.8494, 0.9914], ["O", 0.9085, 0.1024, 0.579], ["O", 0.8094, 0.6182, 0.4648], ["N", 0.574, 0.5421, 0.393], ["Hf", 0.5183, 0.0704, 0.6446], ["O", 0.3559, 0.0882, 0.7432], ["Hf", 0.6556, 0.4767, 0.2333], ["N", 0.6846, 0.5784, 0.0877], ["N", 0.3942, 0.0719, 0.5062], ["O", 0.3998, 0.8423, 0.869], ["Hf", 0.9099, 0.1914, 0.9497], ["Hf", 0.7995, 0.01, 0.4642], ["Hf", 0.0179, 0.1943, 0.4647], ["O", 0.6672, 0.9707, 0.0239], ["Ca", 0.1656, 0.6831, 0.5579], ["Hf", 0.5864, 0.4304, 0.5795], ["N", 0.7845, 0.8115, 0.2045], ["N", 0.9494, 0.3373, 0.5679], ["N", 0.3219, 0.0412, 0.0088], ["N", 0.7586, 0.8399, 0.4773], ["O", 0.4349, 0.7094, 0.5233], ["Hf", 0.1271, 0.9008, 0.3485], ["O", 0.2417, 0.8747, 0.5151], ["O", 0.0463, 0.5156, 0.4153], ["Hf", 0.7383, 0.907, 0.8636], ["Hf", 0.4071, 0.8875, 0.4527], ["O", 0.2755, 0.4387, 0.383], ["N", 0.1822, 0.234, 0.5683], ["O", 0.5412, 0.2514, 0.6826], ["Hf", 0.1542, 0.2873, 0.1721], ["Hf", 0.8395, 0.6759, 0.0646], ["O", 0.6617, 0.7382, 0.8799], ["Hf", 0.8734, 0.7631, 0.3663], ["O", 0.5094, 0.2969, 0.4447], ["N", 0.65, 0.29, 0.209], ["Hf", 0.6528, 0.221, 0.3819], ["O", 0.8367, 0.0549, 0.8287], ["O", 0.7051, 0.3932, 0.7256], ["O", 0.437, 0.5812, 0.1408], ["O", 0.5829, 0.9669, 0.7939], ["Hf", 0.3315, 0.2913, 0.4666], ["Hf", 0.0906, 0.3262, 0.698], ["O", 0.1846, 0.4719, 0.1499], ["O", 0.8916, 0.5962, 0.9212], ["O", 0.7333, 0.267, 0.9496], ["N", 0.8342, 0.1209, 0.1133], ["O", 0.297, 0.2241, 0.3024], ["O", 0.5102, 0.8229, 0.0878], ["Hf", 0.3958, 0.5635, 0.4235], ["O", 0.1561, 0.484, 0.6883], ["Hf", 0.6538, 0.1593, 0.0737], ["Hf", 0.2686, 0.7286, 0.8961], ["N", 0.0496, 0.7494, 0.393], ["O", 0.9326, 0.279, 0.7903], ["O", 0.9244, 0.9523, 0.3404], ["O", 0.8596, 0.8278, 0.7536], ["O", 0.6264, 0.6097, 0.6312], ["Hf", 0.623, 0.7126, 0.4786], ["O", 0.0984, 0.9945, 0.6924], ["Hf", 0.6228, 0.9019, 0.2219], ["Ca", 0.4894, 0.7494, 0.7209], ["O", 0.3093, 0.9348, 0.2793], ["Hf", 0.3262, 0.5014, 0.7488], ["N", 0.2554, 0.7817, 0.0707], ["Hf", 0.9897, 0.9392, 0.8061], ["O", 0.124, 0.842, 0.8818], ["N", 0.8266, 0.4469, 0.2696], ["O", 0.9834, 0.6286, 0.1606], ["Hf", 0.8782, 0.2797, 0.2115], ["O", 0.1742, 0.259, 0.8403], ["O", 0.541, 0.8921, 0.5762], ["Hf", 0.343, 0.0922, 0.193], ["O", 0.6697, 0.043, 0.3319], ["O", 0.1662, 0.105, 0.154], ["O", 0.1192, 0.0507, 0.4412], ["N", 0.4078, 0.3714, 0.8698], ["Hf", 0.4836, 0.9711, 0.9585], ["O", 0.6815, 0.1206, 0.5581], ["N", 0.5226, 0.1611, 0.933], ["Ca", 0.789, 0.6263, 0.7565], ["O", 0.3074, 0.2886, 0.0674], ["O", 0.0365, 0.2813, 0.3084], ["Hf", 0.8159, 0.2535, 0.6491], ["O", 0.515, 0.0548, 0.1592], ["O", 0.7291, 0.3506, 0.4971], ["N", 0.2742, 0.6814, 0.3327], ["Hf", 0.2343, 0.0517, 0.6014], ["O", 0.2141, 0.5468, 0.9208], ["O", 0.843, 0.1908, 0.3721], ["Hf", 0.8954, 0.9494, 0.1436], ["O", 0.2882, 0.6792, 0.7187]]}, "run_times": ["r²SCAN and HSE06 on the channel's crystal in our DFT code (8 atoms): 8 s on 16 vCPUs (Intel Xeon).", "melt, quench and vibrations of the glass with PET-MAD, 6 runs (106 atoms): 1,620 to 2,416 s each on 4 vCPUs (AMD EPYC).", "r²SCAN relaxation of the glass in our DFT code, 6 runs (106 atoms): 438 to 1,194 s each on 16 vCPUs (Intel Xeon).", "levels of the glass in our DFT code, once with HSE06 and twice with dielectric-dependent PBE0, 6 runs (106 atoms): 785 to 1,498 s each on 16 vCPUs (Intel Xeon).", "melt and quench of the insulator on the channel with PET-MAD, 10 runs (279 atoms): 1,269 to 1,679 s each on 16 vCPUs (AMD EPYC, Intel Xeon).", "r²SCAN relaxation of the stack in our DFT code, 10 runs (375 atoms): 412 to 892 s each on 16 vCPUs (Intel Xeon)."]}